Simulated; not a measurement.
{"formula": "RbVO2(SeO4)·3H2O", "space_group": "P2_1", "property": "band gap", "method": {"name": "HSE06, without phonons or spin–orbit coupling, but for the values that name the coupling", "program": "dft"}, "notes": ["Coordinates of k are in the reciprocal axes of the conventional cell."], "structure": {"cell": {"a": 6.376, "b": 9.924, "c": 6.855, "beta": 108.15}, "sites": [["Rb", "2a", 0.1795, 0.0012, 0.1766], ["V", "2a", 0.1239, 0.3469, 0.3886], ["H", "2a", 0.0258, 0.114, 0.6453], ["H", "2a", 0.1872, 0.6162, 0.2774], ["H", "2a", 0.2771, 0.5522, 0.6913], ["H", "2a", 0.3201, 0.4205, 0.8134], ["H", "2a", 0.3925, 0.6782, 0.0878], ["H", "2a", 0.4739, 0.203, 0.6876], ["Se", "2a", 0.4188, 0.8511, 0.7336], ["O", "2a", 0.047, 0.297, 0.1531], ["O", "2a", 0.066, 0.5594, 0.294], ["O", "2a", 0.1655, 0.8778, 0.5705], ["O", "2a", 0.1863, 0.2073, 0.5236], ["O", "2a", 0.2191, 0.4607, 0.6898], ["O", "2a", 0.3773, 0.7112, 0.2157], ["O", "2a", 0.4313, 0.401, 0.415], ["O", "2a", 0.4525, 0.6916, 0.7909], ["O", "2a", 0.4686, 0.9469, 0.9338]], "relaxed_in": "r²SCAN", "starting_structure": "a calculated one from the Materials Project"}, "values": {"band_gap_eV": 4.6, "gap_type": "indirect, but nearly direct", "valence_top_at": "zone-boundary point k = (0, 0, 0.5)", "conduction_bottom_at": "zone-boundary point k = (0.5, 0, 0)", "least_direct_gap_eV": 4.62, "least_direct_gap_at": "zone-boundary point k = (0.5, 0, 0)", "band_gap_with_spin_orbit_eV": 4.6}, "ground_state": {"method": "r²SCAN", "program": "dft", "energy_above_hull_meV_per_atom": 1, "band_gap_eV": 3.25, "magnetic_order": "none"}, "notes_on_the_results": {"notes": ["Spin–orbit coupling doesn't change the gap in r²SCAN on this structure, and so is taken not to change HSE06's."], "on_the_method": {"known_error": "In our tests on 35 oxides of early transition metals to which it gave over 4 eV, HSE06's gap was always wider than the measured one, mostly an edge of absorption, by 1.0 eV on average."}}, "run_times": {"this_property": ["HSE06 single point with band energies (36 atoms, 12 k-points, bands at 6 k-points): 47 s on 16 vCPUs (AMD EPYC).", "r²SCAN+SOC single point with band energies (36 atoms, 24 k-points, with a search for the band edges over many further k-points): 1.8 min on 16 vCPUs (AMD EPYC).", "Together these used 41 vCPU-minutes.", "Of these, the runs added for a study of the band edges with spin–orbit coupling (methods run: r²SCAN+SOC) used 29 vCPU-minutes.", "A calculation may also rest on runs that weren't added for it."]}}